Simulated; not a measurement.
{"formula": "Co2FeAl", "space_group": "Fm-3m", "property": "dilute substitutional solute", "of": {"solute": "Sn"}, "method": {"name": "r²SCAN supercell, relaxed in a fixed cell and corrected for its strain", "program": "dft", "known_error": "In pure non-magnetic metals, plain r²SCAN missed 22 measured heats of solution by 0.13 eV on average and up to 0.5, 32 changes of volume by 0.6 Å³ and up to 3.8, with transition metals' the worst, and 18 bindings with a vacancy by 0.07 eV and up to 0.2, and all three heats at saturation were 0.3 to 0.7 eV too high; no compound was checked; no magnet was checked in this functional."}, "notes": ["One atom of Sn took the place of one of Al or Fe or Co in a ferromagnetic supercell of 64 atoms that repeats every 9.8 Å, and the atoms were relaxed in the fixed cell. Each of three unlike sites was calculated.", "No site between the atoms was calculated. Each relaxation kept its starting symmetry, so a lower form with less would have been missed. Zero-point motion and the entropy of vibrations are left out.", "The remaining notes are on the crystal's structure and ground state.", "r²SCAN can give a metal moments that are too large, or that the real one lacks, and can choose the wrong order."], "caution": "Some of these results are doubtful; see the notes after them.", "values": {"replaces": "Al", "heat_of_solution_from_its_element_eV": 0.38, "chemical_potential_of_the_replaced_atom_for_that_heat_from_its_element_eV": -1.12, "heat_of_solution_at_saturation_eV": 0.38, "change_of_volume_Å3_per_solute_atom": 7.9}, "structure": {"cell": {"a": 5.659}, "sites": [["Co", "8c", 0.25, 0.25, 0.25], ["Fe", "4a", 0, 0, 0], ["Al", "4b", 0.5, 0.5, 0.5]], "relaxed_in": "r²SCAN", "starting_structure": "a calculated one from the Materials Project"}, "ground_state": {"method": "r²SCAN", "program": "dft", "energy_above_hull_meV_per_atom": 0, "magnetic_order": "ferromagnetic"}, "notes_on_the_results": {"notes": ["Its heat of solution on Al is 0.38 eV, counted from grey Sn (space group Fd-3m). That is for the growth of the host that favours the solute most, with a chemical potential, counted from the element at 0 K, of −1.12 eV for Al, in equilibrium with elemental Co and solid Fe₃Co₄Al from Alexandria. It would be 1.04 eV on Fe and 2.08 eV on Co, in the growth that favours each. So those differences aren't site preferences. In a growth in which the host is poorest in Al, the Sn prefers the site of Al to that of Fe by 0.71 eV. In a growth in which the host is poorest in Fe, the Sn prefers the site of Al to that of Fe by 0.62 eV. In a growth in which the host is poorest in Co, the Sn prefers the site of Al to that of Fe by 0.62 eV. None of the compounds of Sn that were calculated would form first in that growth, so the heat at saturation is the same. The higher that is, the less dissolves. r²SCAN puts grey tin about 0.1 eV too low beside the metal, which raises a heat that is counted from it.", "Relaxing moves the nearest atoms: 8 Co by 0.06 Å outwards on average; 6 Fe by 0.04 Å outwards on average. By the cell's stress and the host's bulk modulus, each atom of Sn would swell the crystal by 7.9 Å³, or 70% of a mean atom's volume. For the fixed cell's strain, 0.04 eV has been taken off its energy there. For so large a misfit, larger cells changed the heats by up to 0.2 eV in our tests. The Sn has next to no moment. It changes the crystal's net moment by +0.85 μB."]}, "run_times": {"this_property": ["Choice of a supercell: 3 s on 16 vCPUs (Intel Xeon).", "r²SCAN single point, 3 runs (4 atoms, 3,456 k-points, spin-polarised): 8 to 10 s each on 4 vCPUs, summing to 27 s.", "r²SCAN single point, 3 runs (64 atoms, 6×6×6 k-mesh, spin-polarised): 83 s to 2.3 min each on 16 vCPUs (AMD EPYC), summing to 5.0 min.", "r²SCAN relaxation in a fixed cell, 6 runs (64 atoms, 3×3×3 k-mesh, spin-polarised): from 32 s (4 steps) to 72 s (7 steps) on 16 vCPUs (AMD EPYC), summing to 4.5 min.", "Together these used 2.6 vCPU-hours.", "Its runs, timed or not, include those on the perfect crystal, but not any shared ones behind its elements' energies and its competing phases."]}}